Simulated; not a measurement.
{"formula": "CaCu2Sn", "space_group": "P6_3/mmc", "property": "band gap", "method": {"name": "HSE06, without phonons or spin–orbit coupling", "program": "dft", "known_error": "In our tests HSE06 closed several narrow gaps, of up to 0.3 eV, and an optical one of 0.75 eV. A zero can also be false where the real crystal has a lower symmetry."}, "values": {"band_gap_eV": 0.0, "band_gap_with_spin_orbit_eV": null}, "structure": {"cell": {"a": 4.389, "c": 9.884}, "sites": [["Ca", "2c", "1/3", "2/3", 0.25], ["Cu", "4f", "1/3", "2/3", 0.5528], ["Sn", "2a", 0, 0, 0]], "relaxed_in": "r²SCAN", "starting_structure": "a guess, made by putting other elements into a known structure and scaling its cell"}, "ground_state": {"method": "r²SCAN", "program": "dft", "energy_above_hull_meV_per_atom": 112, "band_gap_eV": 0.0, "band_gap_with_spin_orbit_eV": 0.0, "magnetic_order": "none"}, "notes_on_the_results": {"notes": ["HSE06 with spin–orbit coupling wasn't run, since so plain a metal would have no gap with it either."]}, "run_times": {"this_property": ["HSE06 single point with band energies (8 atoms, 108 k-points, bands at 6 k-points): 36 s on 16 vCPUs (AMD EPYC)."]}}